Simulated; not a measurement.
{"series": "on α-cristobalite SiO₂(101) with 4.9 single silanols per nm²: SiMe₃(OMe) binds at O–H and loses OMe as MeOH, with or without a helper, whose own adsorption counts in energies from the gas", "what_changes": "the helping molecule", "about": "These values are gathered from the members' own records, and the series may have further members that aren't given here. A pair of members is compared in the methods that have both. The methods disagree on it if two put it in opposite orders, each by more than any stated margin, and it's otherwise too close to tell if one is within that margin. Signs are counted likewise. A percentage is null where the mean size is within the margin. Agreement between methods doesn't show that they're right.", "quantities": [{"quantity": "the barrier from the lowest earlier minimum on the surface to the saddle, in eV", "methods_and_checks": ["Plane-wave PAW DFT on slabs in the DFT code, with no zero-point terms. A learned potential proposed the structures, r²SCAN+rVV10 converged them, and any other method is a single point on those. This sort of step missed our check against measurements. Against 4 measured apparent activation energies, of silanes with silica's OH and of water with Al–CH₃, with zero-point terms added, r²SCAN+rVV10 was off by 0.27 eV on average (31% of their mean size), and too low in 2. On the same structures the error was 0.26 eV (30%) in HSE06-D3(BJ), 0.28 eV (33%) in rev-vdW-DF2, 0.48 eV (56%) in RPBE. Of 5 differences over 0.3 eV between those cases, r²SCAN+rVV10 had the right sign in 3, and was off by 0.45 eV (55%) on average. One reference was measured in supercritical CO₂, and one is our slope through two measured rates. No barrier of a metal precursor, or on a nitride, was checked. As a rough test of energies, one molecule's ligand exchanges in r²SCAN+rVV10 released this share of a whole cycle's measured heat, which includes the film's condensation: 72% for Al₂O₃. RPBE has no dispersion term, so can put a state that dispersion binds, as it does a large adsorbed molecule, far too high. The methods' agreement is therefore also counted without it. A value “on a cluster” is a hybrid's on the slab, corrected to the named method on a cluster that is cut from it, and so isn't independent of that hybrid's."], "members": [{"member": "none", "r²SCAN+rVV10": 1.3, "CCSD(T) on a cluster": 1.33, "HSE06-D3(BJ)": 1.38, "rev-vdW-DF2": 1.3, "RPBE": 1.57, "ωB97M-V": 1.28}, {"member": "one H₂O from the gas, which passes the proton on", "r²SCAN+rVV10": 1.45, "CCSD(T) on a cluster": 1.5, "HSE06-D3(BJ)": 1.54, "rev-vdW-DF2": 1.47, "RPBE": 1.71, "ωB97M-V": 1.46}, {"member": "one MeNH₂ from the gas, which passes the proton on", "note": "Its own record lists a doubt. Its saddle is very loose, or another motion's.", "r²SCAN+rVV10": 1.14, "CCSD(T) on a cluster": 1.19, "HSE06-D3(BJ)": 1.23, "rev-vdW-DF2": 1.22, "RPBE": 1.56, "ωB97M-V": 1.18}, {"member": "one NH₃ from the gas, which passes the proton on", "note": "Only a later part of the step has a saddle."}], "agreement": {"margin": 0.03, "all methods but CCSD(T) on a cluster and RPBE": {"on_each_member's_sign": {"agree": 3, "disagree": 0}, "on_each_pair's_order": {"agree": 3, "disagree": 0}}, "all methods": {"on_each_member's_sign": {"agree": 3, "disagree": 0}, "on_each_pair's_order": {"agree": 2, "disagree": 0, "too_close_to_tell": 1}}, "HSE06-D3(BJ) against r²SCAN+rVV10": {"on_each_member's_sign": {"agree": 3, "disagree": 0}, "on_each_pair's_order": {"agree": 3, "disagree": 0}, "mean_difference": 0.0867, "mean_absolute_difference_as_percent_of_the_mean_size": 6.7, "mean_absolute_difference_in_changes_between_members_as_percent_of_their_mean_size": 3.2}, "rev-vdW-DF2 against r²SCAN+rVV10": {"on_each_member's_sign": {"agree": 3, "disagree": 0}, "on_each_pair's_order": {"agree": 3, "disagree": 0}, "mean_difference": 0.0333, "mean_absolute_difference_as_percent_of_the_mean_size": 2.6, "mean_absolute_difference_in_changes_between_members_as_percent_of_their_mean_size": 25.8}, "ωB97M-V against r²SCAN+rVV10": {"on_each_member's_sign": {"agree": 3, "disagree": 0}, "on_each_pair's_order": {"agree": 3, "disagree": 0}, "mean_difference": 0.01, "mean_absolute_difference_as_percent_of_the_mean_size": 1.8, "mean_absolute_difference_in_changes_between_members_as_percent_of_their_mean_size": 19.4}, "CCSD(T) on a cluster against r²SCAN+rVV10": {"on_each_member's_sign": {"agree": 3, "disagree": 0}, "on_each_pair's_order": {"agree": 3, "disagree": 0}, "mean_difference": 0.0433, "mean_absolute_difference_as_percent_of_the_mean_size": 3.3, "mean_absolute_difference_in_changes_between_members_as_percent_of_their_mean_size": 6.5}, "RPBE against r²SCAN+rVV10": {"on_each_member's_sign": {"agree": 3, "disagree": 0}, "on_each_pair's_order": {"agree": 2, "disagree": 0, "too_close_to_tell": 1}, "mean_difference": 0.317, "mean_absolute_difference_as_percent_of_the_mean_size": 24.4, "mean_absolute_difference_in_changes_between_members_as_percent_of_their_mean_size": 51.6}}}, {"quantity": "the largest rise on the whole way from the reactants to the products, any desorption included, in eV", "methods_and_checks": ["Plane-wave PAW DFT on slabs in the DFT code, with no zero-point terms. A learned potential proposed the structures, r²SCAN+rVV10 converged them, and any other method is a single point on those. This sort of step missed our check against measurements. Against 4 measured apparent activation energies, of silanes with silica's OH and of water with Al–CH₃, with zero-point terms added, r²SCAN+rVV10 was off by 0.27 eV on average (31% of their mean size), and too low in 2. On the same structures the error was 0.26 eV (30%) in HSE06-D3(BJ), 0.28 eV (33%) in rev-vdW-DF2, 0.48 eV (56%) in RPBE. Of 5 differences over 0.3 eV between those cases, r²SCAN+rVV10 had the right sign in 3, and was off by 0.45 eV (55%) on average. One reference was measured in supercritical CO₂, and one is our slope through two measured rates. No barrier of a metal precursor, or on a nitride, was checked. As a rough test of energies, one molecule's ligand exchanges in r²SCAN+rVV10 released this share of a whole cycle's measured heat, which includes the film's condensation: 72% for Al₂O₃. RPBE has no dispersion term, so can put a state that dispersion binds, as it does a large adsorbed molecule, far too high. The methods' agreement is therefore also counted without it. A value “on a cluster” is a hybrid's on the slab, corrected to the named method on a cluster that is cut from it, and so isn't independent of that hybrid's."], "members": [{"member": "none", "r²SCAN+rVV10": 1.3, "CCSD(T) on a cluster": 1.33, "HSE06-D3(BJ)": 1.38, "rev-vdW-DF2": 1.3, "RPBE": 1.57, "ωB97M-V": 1.28}, {"member": "one H₂O from the gas, which passes the proton on", "r²SCAN+rVV10": 1.45, "CCSD(T) on a cluster": 1.5, "HSE06-D3(BJ)": 1.54, "rev-vdW-DF2": 1.47, "RPBE": 1.71, "ωB97M-V": 1.46}, {"member": "one MeNH₂ from the gas, which passes the proton on", "note": "Its own record lists a doubt.", "r²SCAN+rVV10": 1.45, "CCSD(T) on a cluster": 1.33, "HSE06-D3(BJ)": 1.34, "rev-vdW-DF2": 1.42, "RPBE": 1.56, "ωB97M-V": 1.34}, {"member": "one NH₃ from the gas, which passes the proton on", "note": "Only a later part of the step has a saddle."}], "agreement": {"margin": 0.03, "all methods but CCSD(T) on a cluster and RPBE": {"on_each_member's_sign": {"agree": 3, "disagree": 0}, "on_each_pair's_order": {"agree": 1, "disagree": 1, "too_close_to_tell": 1}}, "all methods": {"on_each_member's_sign": {"agree": 3, "disagree": 0}, "on_each_pair's_order": {"agree": 1, "disagree": 1, "too_close_to_tell": 1}}, "HSE06-D3(BJ) against r²SCAN+rVV10": {"on_each_member's_sign": {"agree": 3, "disagree": 0}, "on_each_pair's_order": {"agree": 1, "disagree": 1, "too_close_to_tell": 1}, "mean_difference": 0.02, "mean_absolute_difference_as_percent_of_the_mean_size": 6.7, "mean_absolute_difference_in_changes_between_members_as_percent_of_their_mean_size": 133.3}, "rev-vdW-DF2 against r²SCAN+rVV10": {"on_each_member's_sign": {"agree": 3, "disagree": 0}, "on_each_pair's_order": {"agree": 2, "disagree": 0, "too_close_to_tell": 1}, "mean_difference": -0.00333, "mean_absolute_difference_as_percent_of_the_mean_size": 1.2, "mean_absolute_difference_in_changes_between_members_as_percent_of_their_mean_size": 33.3}, "ωB97M-V against r²SCAN+rVV10": {"on_each_member's_sign": {"agree": 3, "disagree": 0}, "on_each_pair's_order": {"agree": 2, "disagree": 0, "too_close_to_tell": 1}, "mean_difference": -0.04, "mean_absolute_difference_as_percent_of_the_mean_size": 3.3, "mean_absolute_difference_in_changes_between_members_as_percent_of_their_mean_size": 80.0}, "CCSD(T) on a cluster against r²SCAN+rVV10": {"on_each_member's_sign": {"agree": 3, "disagree": 0}, "on_each_pair's_order": {"agree": 1, "disagree": 0, "too_close_to_tell": 2}, "mean_difference": -0.0133, "mean_absolute_difference_as_percent_of_the_mean_size": 4.8, "mean_absolute_difference_in_changes_between_members_as_percent_of_their_mean_size": 113.3}, "RPBE against r²SCAN+rVV10": {"on_each_member's_sign": {"agree": 3, "disagree": 0}, "on_each_pair's_order": {"agree": 1, "disagree": 0, "too_close_to_tell": 2}, "mean_difference": 0.213, "mean_absolute_difference_as_percent_of_the_mean_size": 15.2, "mean_absolute_difference_in_changes_between_members_as_percent_of_their_mean_size": 106.7}}}, {"quantity": "the saddle's energy from the gas, in eV", "methods_and_checks": ["Plane-wave PAW DFT on slabs in the DFT code, with no zero-point terms. A learned potential proposed the structures, r²SCAN+rVV10 converged them, and any other method is a single point on those. This sort of step missed our check against measurements. Against 4 measured apparent activation energies, of silanes with silica's OH and of water with Al–CH₃, with zero-point terms added, r²SCAN+rVV10 was off by 0.27 eV on average (31% of their mean size), and too low in 2. On the same structures the error was 0.26 eV (30%) in HSE06-D3(BJ), 0.28 eV (33%) in rev-vdW-DF2, 0.48 eV (56%) in RPBE. Of 5 differences over 0.3 eV between those cases, r²SCAN+rVV10 had the right sign in 3, and was off by 0.45 eV (55%) on average. One reference was measured in supercritical CO₂, and one is our slope through two measured rates. No barrier of a metal precursor, or on a nitride, was checked. As a rough test of energies, one molecule's ligand exchanges in r²SCAN+rVV10 released this share of a whole cycle's measured heat, which includes the film's condensation: 72% for Al₂O₃. RPBE has no dispersion term, so can put a state that dispersion binds, as it does a large adsorbed molecule, far too high. The methods' agreement is therefore also counted without it. A value “on a cluster” is a hybrid's on the slab, corrected to the named method on a cluster that is cut from it, and so isn't independent of that hybrid's."], "members": [{"member": "none", "r²SCAN+rVV10": 0.47, "CCSD(T) on a cluster": 0.49, "HSE06-D3(BJ)": 0.49, "rev-vdW-DF2": 0.52, "RPBE": 1.54, "ωB97M-V": 0.45}, {"member": "one H₂O from the gas, which passes the proton on", "r²SCAN+rVV10": -0.12, "CCSD(T) on a cluster": 0.0, "HSE06-D3(BJ)": -0.07, "rev-vdW-DF2": 0.01, "RPBE": 1.35, "ωB97M-V": -0.04}, {"member": "one MeNH₂ from the gas, which passes the proton on", "note": "Its own record lists a doubt. Its saddle is very loose, or another motion's.", "r²SCAN+rVV10": -0.54, "CCSD(T) on a cluster": -0.41, "HSE06-D3(BJ)": -0.49, "rev-vdW-DF2": -0.39, "RPBE": 1.23, "ωB97M-V": -0.42}, {"member": "one NH₃ from the gas, which passes the proton on", "note": "Only a later part of the step has a saddle."}], "agreement": {"margin": 0.03, "all methods but CCSD(T) on a cluster and RPBE": {"on_each_member's_sign": {"agree": 2, "disagree": 0, "too_close_to_tell": 1}, "on_each_pair's_order": {"agree": 3, "disagree": 0}}, "all methods": {"on_each_member's_sign": {"agree": 1, "disagree": 2}, "on_each_pair's_order": {"agree": 3, "disagree": 0}}, "HSE06-D3(BJ) against r²SCAN+rVV10": {"on_each_member's_sign": {"agree": 3, "disagree": 0}, "on_each_pair's_order": {"agree": 3, "disagree": 0}, "mean_difference": 0.04, "mean_absolute_difference_as_percent_of_the_mean_size": 10.6, "mean_absolute_difference_in_changes_between_members_as_percent_of_their_mean_size": 3.0}, "rev-vdW-DF2 against r²SCAN+rVV10": {"on_each_member's_sign": {"agree": 2, "disagree": 0, "too_close_to_tell": 1}, "on_each_pair's_order": {"agree": 3, "disagree": 0}, "mean_difference": 0.11, "mean_absolute_difference_as_percent_of_the_mean_size": 29.2, "mean_absolute_difference_in_changes_between_members_as_percent_of_their_mean_size": 9.9}, "ωB97M-V against r²SCAN+rVV10": {"on_each_member's_sign": {"agree": 3, "disagree": 0}, "on_each_pair's_order": {"agree": 3, "disagree": 0}, "mean_difference": 0.06, "mean_absolute_difference_as_percent_of_the_mean_size": 19.5, "mean_absolute_difference_in_changes_between_members_as_percent_of_their_mean_size": 13.9}, "CCSD(T) on a cluster against r²SCAN+rVV10": {"on_each_member's_sign": {"agree": 2, "disagree": 0, "too_close_to_tell": 1}, "on_each_pair's_order": {"agree": 3, "disagree": 0}, "mean_difference": 0.09, "mean_absolute_difference_as_percent_of_the_mean_size": 23.9, "mean_absolute_difference_in_changes_between_members_as_percent_of_their_mean_size": 10.9}, "RPBE against r²SCAN+rVV10": {"on_each_member's_sign": {"agree": 1, "disagree": 2}, "on_each_pair's_order": {"agree": 3, "disagree": 0}, "mean_difference": 1.44, "mean_absolute_difference_as_percent_of_the_mean_size": 381.4, "mean_absolute_difference_in_changes_between_members_as_percent_of_their_mean_size": 69.3}}}, {"quantity": "the adsorption energy, in eV", "methods_and_checks": ["Plane-wave PAW DFT on slabs in the DFT code, with no zero-point terms. A learned potential proposed the structures, r²SCAN+rVV10 converged them, and any other method is a single point on those. This sort of step missed our check against measurements. Against 4 measured apparent activation energies, of silanes with silica's OH and of water with Al–CH₃, with zero-point terms added, r²SCAN+rVV10 was off by 0.27 eV on average (31% of their mean size), and too low in 2. On the same structures the error was 0.26 eV (30%) in HSE06-D3(BJ), 0.28 eV (33%) in rev-vdW-DF2, 0.48 eV (56%) in RPBE. Of 5 differences over 0.3 eV between those cases, r²SCAN+rVV10 had the right sign in 3, and was off by 0.45 eV (55%) on average. One reference was measured in supercritical CO₂, and one is our slope through two measured rates. No barrier of a metal precursor, or on a nitride, was checked. As a rough test of energies, one molecule's ligand exchanges in r²SCAN+rVV10 released this share of a whole cycle's measured heat, which includes the film's condensation: 72% for Al₂O₃. RPBE has no dispersion term, so can put a state that dispersion binds, as it does a large adsorbed molecule, far too high. The methods' agreement is therefore also counted without it. A value “on a cluster” is a hybrid's on the slab, corrected to the named method on a cluster that is cut from it, and so isn't independent of that hybrid's."], "members": [{"member": "none", "r²SCAN+rVV10": -0.83, "CCSD(T) on a cluster": -0.84, "HSE06-D3(BJ)": -0.9, "rev-vdW-DF2": -0.79, "RPBE": -0.03, "ωB97M-V": -0.84}, {"member": "one H₂O from the gas, which passes the proton on", "r²SCAN+rVV10": -1.57, "CCSD(T) on a cluster": -1.5, "HSE06-D3(BJ)": -1.6, "rev-vdW-DF2": -1.46, "RPBE": -0.36, "ωB97M-V": -1.5}, {"member": "one MeNH₂ from the gas, which passes the proton on", "note": "Its own record lists a doubt.", "r²SCAN+rVV10": -1.68, "CCSD(T) on a cluster": -1.6, "HSE06-D3(BJ)": -1.72, "rev-vdW-DF2": -1.61, "RPBE": -0.33, "ωB97M-V": -1.61}, {"member": "one NH₃ from the gas, which passes the proton on", "note": "Its own record lists a doubt. Its path starts with one bond already parted, for which no saddle was located.", "r²SCAN+rVV10": -1.54, "CCSD(T) on a cluster": -1.47, "HSE06-D3(BJ)": -1.57, "rev-vdW-DF2": -1.46, "RPBE": -0.34, "ωB97M-V": -1.47}], "agreement": {"margin": 0.03, "all methods but CCSD(T) on a cluster and RPBE": {"on_each_member's_sign": {"agree": 4, "disagree": 0}, "on_each_pair's_order": {"agree": 5, "disagree": 0, "too_close_to_tell": 1}}, "all methods": {"on_each_member's_sign": {"agree": 3, "disagree": 0, "too_close_to_tell": 1}, "on_each_pair's_order": {"agree": 3, "disagree": 0, "too_close_to_tell": 3}}, "HSE06-D3(BJ) against r²SCAN+rVV10": {"on_each_member's_sign": {"agree": 4, "disagree": 0}, "on_each_pair's_order": {"agree": 5, "disagree": 0, "too_close_to_tell": 1}, "mean_difference": -0.0425, "mean_absolute_difference_as_percent_of_the_mean_size": 3.0, "mean_absolute_difference_in_changes_between_members_as_percent_of_their_mean_size": 5.0}, "rev-vdW-DF2 against r²SCAN+rVV10": {"on_each_member's_sign": {"agree": 4, "disagree": 0}, "on_each_pair's_order": {"agree": 5, "disagree": 0, "too_close_to_tell": 1}, "mean_difference": 0.075, "mean_absolute_difference_as_percent_of_the_mean_size": 5.3, "mean_absolute_difference_in_changes_between_members_as_percent_of_their_mean_size": 8.5}, "ωB97M-V against r²SCAN+rVV10": {"on_each_member's_sign": {"agree": 4, "disagree": 0}, "on_each_pair's_order": {"agree": 5, "disagree": 0, "too_close_to_tell": 1}, "mean_difference": 0.05, "mean_absolute_difference_as_percent_of_the_mean_size": 3.9, "mean_absolute_difference_in_changes_between_members_as_percent_of_their_mean_size": 9.3}, "CCSD(T) on a cluster against r²SCAN+rVV10": {"on_each_member's_sign": {"agree": 4, "disagree": 0}, "on_each_pair's_order": {"agree": 5, "disagree": 0, "too_close_to_tell": 1}, "mean_difference": 0.0525, "mean_absolute_difference_as_percent_of_the_mean_size": 4.1, "mean_absolute_difference_in_changes_between_members_as_percent_of_their_mean_size": 10.5}, "RPBE against r²SCAN+rVV10": {"on_each_member's_sign": {"agree": 3, "disagree": 0, "too_close_to_tell": 1}, "on_each_pair's_order": {"agree": 3, "disagree": 0, "too_close_to_tell": 3}, "mean_difference": 1.14, "mean_absolute_difference_as_percent_of_the_mean_size": 81.1, "mean_absolute_difference_in_changes_between_members_as_percent_of_their_mean_size": 64.3}}}, {"quantity": "the reaction energy, in eV", "methods_and_checks": ["Plane-wave PAW DFT on slabs in the DFT code, with no zero-point terms. A learned potential proposed the structures, r²SCAN+rVV10 converged them, and any other method is a single point on those. This sort of step missed our check against measurements. Against 4 measured apparent activation energies, of silanes with silica's OH and of water with Al–CH₃, with zero-point terms added, r²SCAN+rVV10 was off by 0.27 eV on average (31% of their mean size), and too low in 2. On the same structures the error was 0.26 eV (30%) in HSE06-D3(BJ), 0.28 eV (33%) in rev-vdW-DF2, 0.48 eV (56%) in RPBE. Of 5 differences over 0.3 eV between those cases, r²SCAN+rVV10 had the right sign in 3, and was off by 0.45 eV (55%) on average. One reference was measured in supercritical CO₂, and one is our slope through two measured rates. No barrier of a metal precursor, or on a nitride, was checked. As a rough test of energies, one molecule's ligand exchanges in r²SCAN+rVV10 released this share of a whole cycle's measured heat, which includes the film's condensation: 72% for Al₂O₃. RPBE has no dispersion term, so can put a state that dispersion binds, as it does a large adsorbed molecule, far too high. The methods' agreement is therefore also counted without it. A value “on a cluster” is a hybrid's on the slab, corrected to the named method on a cluster that is cut from it, and so isn't independent of that hybrid's."], "members": [{"member": "none", "r²SCAN+rVV10": -0.44, "CCSD(T) on a cluster": -0.49, "HSE06-D3(BJ)": -0.57, "rev-vdW-DF2": -0.4, "RPBE": -0.04, "ωB97M-V": -0.48}, {"member": "one H₂O from the gas, which passes the proton on", "r²SCAN+rVV10": -0.45, "HSE06-D3(BJ)": -0.59, "rev-vdW-DF2": -0.42, "RPBE": -0.09, "ωB97M-V": -0.49}, {"member": "one MeNH₂ from the gas, which passes the proton on", "note": "Its own record lists a doubt.", "r²SCAN+rVV10": -0.45, "HSE06-D3(BJ)": -0.59, "rev-vdW-DF2": -0.42, "RPBE": -0.09, "ωB97M-V": -0.49}, {"member": "one NH₃ from the gas, which passes the proton on", "note": "Its own record lists a doubt.", "r²SCAN+rVV10": -0.45, "HSE06-D3(BJ)": -0.59, "rev-vdW-DF2": -0.42, "RPBE": -0.09, "ωB97M-V": -0.49}], "agreement": {"margin": 0.03, "all methods but CCSD(T) on a cluster and RPBE": {"on_each_member's_sign": {"agree": 4, "disagree": 0}, "on_each_pair's_order": {"agree": 0, "disagree": 0, "too_close_to_tell": 6}}, "all methods": {"on_each_member's_sign": {"agree": 4, "disagree": 0}, "on_each_pair's_order": {"agree": 0, "disagree": 0, "too_close_to_tell": 6}}, "HSE06-D3(BJ) against r²SCAN+rVV10": {"on_each_member's_sign": {"agree": 4, "disagree": 0}, "on_each_pair's_order": {"agree": 0, "disagree": 0, "too_close_to_tell": 6}, "mean_difference": -0.137, "mean_absolute_difference_as_percent_of_the_mean_size": 30.7, "mean_absolute_difference_in_changes_between_members_as_percent_of_their_mean_size": null}, "rev-vdW-DF2 against r²SCAN+rVV10": {"on_each_member's_sign": {"agree": 4, "disagree": 0}, "on_each_pair's_order": {"agree": 0, "disagree": 0, "too_close_to_tell": 6}, "mean_difference": 0.0325, "mean_absolute_difference_as_percent_of_the_mean_size": 7.3, "mean_absolute_difference_in_changes_between_members_as_percent_of_their_mean_size": null}, "ωB97M-V against r²SCAN+rVV10": {"on_each_member's_sign": {"agree": 4, "disagree": 0}, "on_each_pair's_order": {"agree": 0, "disagree": 0, "too_close_to_tell": 6}, "mean_difference": -0.04, "mean_absolute_difference_as_percent_of_the_mean_size": 8.9, "mean_absolute_difference_in_changes_between_members_as_percent_of_their_mean_size": null}, "RPBE against r²SCAN+rVV10": {"on_each_member's_sign": {"agree": 4, "disagree": 0}, "on_each_pair's_order": {"agree": 0, "disagree": 0, "too_close_to_tell": 6}, "mean_difference": 0.37, "mean_absolute_difference_as_percent_of_the_mean_size": 82.7, "mean_absolute_difference_in_changes_between_members_as_percent_of_their_mean_size": null}}}]}